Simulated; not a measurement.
{"fragment": "PH2", "formula": "PH2", "face": "η₂-CuAl(001)", "about": "Part of a network of reactions for the thermal atomic layer deposition of CuAl on itself. The slab was cut from the crystal at rev-vdW-DF2's lattice (a = 12.064, b = 4.085, c = 6.914 Å), and is 11.3 Å thick, with its lowest 70% of atoms held and Al and Cu outermost. That cell is monoclinic, with β = 124.9°. In rev-vdW-DF2 it had the lowest surface energy of 43 endings of 6 low-index faces that aren't polar, each in its smallest cell, at chemical potentials midway between those of the film's equilibria with its two neighbouring solids. In rev-vdW-DF2's tests of this slab with Cl, CO and an adatom, a finer k-mesh than the energies' moved an energy of adsorption by up to 0.02 eV (1.6%), a wider cell (where the site was the same) by 0.01 eV (1.1%), and more held layers by 0.05 eV (3.6%), where the percentages are of those energies' mean size. The film is taken to be this form of the crystal, though it may grow in another, or be amorphous.", "method": "Plane-wave PAW DFT. rev-vdW-DF2 made the structures and vibrations, from starts that learned potentials proposed, and r²SCAN+rVV10, optB88-vdW and RPBE are single points on those structures. optB88-vdW is close kin to rev-vdW-DF2, so their agreement shows little, and RPBE has no dispersion, so it binds large fragments too weakly. A star marks what is adsorbed. Each fragment is alone in its cell on a clean face, where a film that grows is crowded and rough. Energies are electronic, with no zero-point energy unless they say so. The slab is Al60Cu55, with its lowest 80 atoms held, in a cell of 1.23 nm² by 27.5 Å, with a dipole correction. Its k-mesh is 2×2 shifted for structures and 3×3 shifted for energies, which are extrapolated from a Gaussian smearing of 0.2 eV. Each energy had a search for lower electronic states. rev-vdW-DF2's also tested for a magnet, and the other methods have spin only where it found one. Free molecules and solids were relaxed in rev-vdW-DF2 too, in cells and meshes of their own, and each method has one cutoff for them and the slab. Atoms count as bonded within 1.22 times the sum of their covalent radii plus 0.1 Å, and hollows of different stacking aren't told apart. Wavenumbers are with the slab held still, so by the reduced mass the stretch of a bond to one of its atoms is too low, by up to about half where that atom is much the lighter.", "search": "The learned potential PET-MAD relaxed 32 starts, which were made by docking it at random sites. It then tried 16 changes to the lowest. Another learned potential relaxed 96 more starts. DFT relaxed 2 of the proposed structures.", "known_errors": ["Against 9 binding energies of H, O and small molecules on Ru, Rh and Ir, derived from measurements, the mean absolute error was 0.33 eV (29% of the mean size) in rev-vdW-DF2, 0.49 (43%) in r²SCAN+rVV10, 0.33 (29%) in optB88-vdW and 0.29 (25%) in RPBE. In rev-vdW-DF2, all of them were too strong. RPBE's error is mostly that of NH₃ and two alkanes, which it binds too weakly or not at all. In rev-vdW-DF2, 7 differences between them of over 0.2 eV (0.61 on average) were 25% off, and 100% had the right sign. So rev-vdW-DF2 missed our pass mark (0.2 eV and 25%, with differences under 50% off and 85% right in sign). Trends between faces are barely tested. No measured case had a halogen, a precursor or a large ligand, or was on Mo or a compound.", "A random 75 early fragments were searched again, about three times as hard and from another seed. In rev-vdW-DF2 that found a state over 0.1 eV lower (3% of a mean formation energy) in 6 of them, by at most 0.8 eV. The larger ones among them had had about 50 to 65 starts on PET-MAD, where later ones have 112."], "formation_energy_eV": {"reaction": "PH3(g) → PH2* + 0.5 H2(g)", "rev-vdW-DF2": -1.26, "r²SCAN+rVV10": -1.3, "optB88-vdW": -1.31, "RPBE": -0.86, "range": "0.45 eV, 38% of their mean size (0.05 eV without RPBE)", "signs": "agree"}, "in_rev-vdW-DF2": {"bonded": "P to 2 Al", "bonds_to_the_slab_Å": {"P1–Al(s)": [2.45, 2.47]}, "own_bonds_Å": {"P1–H2": 1.43, "P1–H3": 1.43}, "bader_charge_e": -0.79, "bader_charges_e": {"P1": 0.11, "H2": -0.45, "H3": -0.45}, "work_function_eV": {"clean": 4.09, "with_it": 4.0}, "largest_move_of_a_slab_atom_Å": 0.37, "wavenumbers_cm-1": "95 195 223 354 554 577 1013 2269 2293", "poses_and_their_eV_above_it_on_the_structures_mesh": [["P to 2 Al", 0.0], ["P to 1 Al and 1 Cu", 0.45]], "structure_Å": "P1 0.00 0.00 1.85; H2 1.13 0.18 2.70; H3 -1.01 -0.18 2.85; Al(s) -0.14 1.76 0.12; Al(s) 0.07 -1.81 0.20"}, "run_times": ["a search for a fragment's poses with the learned potential PET-MAD (118 atoms): 280 s on 16 vCPUs (Intel Xeon).", "relaxations with a learned potential, and not DFT (118 atoms): 10 s on one shared H100.", "rev-vdW-DF2 relaxation of a slab, 3 runs (115 to 118 atoms): 60 to 109 s each on 16 vCPUs (AMD EPYC, Intel Xeon).", "rev-vdW-DF2 single point on a slab, with a search for lower electronic states, 3 runs (115 to 118 atoms): 61 to 696 s each on 16 vCPUs (AMD EPYC, Intel Xeon).", "r²SCAN+rVV10 single point on a slab, with a search for lower electronic states, 2 runs (115 to 118 atoms): 171 to 291 s each on 16 vCPUs (AMD EPYC).", "optB88-vdW single point on a slab, with a search for lower electronic states, 2 runs (115 to 118 atoms): 83 to 266 s each on 16 vCPUs (AMD EPYC, Intel Xeon).", "RPBE single point on a slab, with a search for lower electronic states, 2 runs (115 to 118 atoms): 43 to 74 s each on 16 vCPUs (AMD EPYC).", "rev-vdW-DF2 force constants of an adsorbate by finite differences in the DFT code (118 atoms): 363 s on 16 vCPUs (AMD EPYC)."]}